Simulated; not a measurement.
{"formula": "CsAuBr3", "space_group": "I4/mmm", "property": "relaxed structure and ground state", "method": {"name": "HSEsol", "program": "dft", "in_general": "The crystal is relaxed with density functional theory in a plane-wave PAW code, using HSEsol, a hybrid of PBEsol with a quarter of exact exchange at short range, with spin. DFT starts from a learned potential's guess (PET-MAD or PET-OMat) where that lies near the starting structure, and from the starting structure too where the guess goes far. A few collinear magnetic orders are tried wherever a moment survives, and the relaxation keeps the starting symmetry unless such an order lowers it. All this is at 0 K, for perfectly ordered crystals, without zero-point energy, spin–orbit coupling, a Hubbard U or long-range dispersion forces. Here r²SCAN relaxes each crystal first and searches its magnetic orders. HSEsol then relaxes it again on a coarser k-mesh, and its energy is corrected to the usual mesh by the change that r²SCAN shows between the two. In HSE06, where we tested it, that leaves an error of about 2 meV per atom in an insulator, and up to 20 in a metal. Where both functionals give a crystal no moments and a gap of over 0.15 eV, and r²SCAN shows that the coarser mesh displaces its structure, that is corrected in the same way.", "caveats": ["HSEsol keeps HSE06's screening length, which HSE06's authors chose partly by its agreement with 13 solids' measured band gaps, and this crystal may have been among them."]}, "values": {"volume_Å3_per_atom": 34.03, "density_g_per_cm3": 5.56, "formation_energy_eV_per_atom": -0.977, "band_gap_eV": 1.22, "least_direct_gap_eV": 1.24, "magnetic_order": "none"}, "structure": {"cell": {"a": 7.726, "c": 11.402}, "sites": [["Cs", "4d", 0, 0.5, 0.25], ["Au", "2a", 0, 0, 0], ["Au", "2b", 0, 0, 0.5], ["Br", "4e", 0, 0, 0.2117], ["Br", "8h", 0.2759, 0.2759, 0]], "relaxed_in": "HSEsol", "starting_structure": "a calculated one from the Materials Project", "before_relaxation": {"space_group": "I4/mmm", "cell": {"a": 7.81, "c": 11.461}, "sites": [["Cs", "4d", 0, 0.5, 0.25], ["Au", "2a", 0, 0, 0], ["Au", "2b", 0, 0, 0.5], ["Br", "4e", 0, 0, 0.2131], ["Br", "8h", 0.2746, 0.2746, 0]]}}, "notes_on_the_results": {"notes": ["Relaxed CsAuBr₃: space group I4/mmm, 10 atoms in the primitive cell, 34.03 Å³ per atom, 5.56 g/cm³", "Neighbours: Cs has 12 Br (4 at 3.89 and 8 at 3.96 Å) [CsBr₁₂ cuboctahedron]. Au1 has 6 Br (2 at 2.41 and 4 at 3.01 Å, the nearest two 180° apart). Au2 has 6 Br (4 at 2.45 and 2 at 3.29 Å) [AuBr₄ square]. Br1 has 2 Au at 2.41 and 3.29 Å (180° apart) and 4 Cs at 3.89 Å. Br2 has 2 Au at 2.45 and 3.01 Å (180° apart) and 4 Cs at 3.96 Å.", "Formation energy: −0.977 eV per atom, from bcc Cs (space group Im-3m), fcc Au (space group Fm-3m) and solid Br₂ (space group Cmce).", "Magnetism: no moments.", "r²SCAN had relaxed the crystal to 34.99 Å³ per atom.", "Band gap (HSEsol): 1.22 eV, indirect, from a point near k = (0.4, 0, 0) to a point near k = (0.5, 0, 0). At their nearest, the two edges' k-points lie 0.08 Å⁻¹ apart. The least direct gap is 1.24 eV, at a point near k = (0.47, 0, 0). On this structure r²SCAN's gap is 0.82 eV, and its least direct gap is 0.85 eV. Here k is in the reciprocal axes of the conventional cell."]}, "run_times": {"this_calculation": ["r²SCAN single point, 4 runs (10 atoms): from 6 s (3×3×3 k-mesh, spin-polarised) to 10 s (128 k-points) on 4 vCPUs (AMD EPYC), summing to 32 s.", "r²SCAN relaxation (10 atoms, 3×3×3 k-mesh, 4 steps): 10 s on 4 vCPUs (AMD EPYC).", "HSEsol relaxation (10 atoms, 3×3×3 k-mesh, 4 steps): 3.7 min on 16 vCPUs (Intel Xeon).", "r²SCAN single point with band energies (10 atoms, 75 k-points, bands at 60 k-points): 7 s on 16 vCPUs (AMD EPYC).", "r²SCAN single point with band energies, 2 runs (10 atoms, 75 k-points): 9 s (bands at 19 k-points) and 13 s (bands at 44 k-points) on 4 vCPUs (AMD EPYC).", "HSEsol single point with band energies (10 atoms, 75 k-points, bands at 2 k-points): 73 s on 16 vCPUs (AMD EPYC).", "Together these used 85 vCPU-minutes."]}}